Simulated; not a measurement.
{"formula": "Sn3Bi2Sb6", "space_group": "R-3m", "property": "electric field gradients and quadrupole couplings", "method": {"name": "r²SCAN+rVV10", "program": "dft", "known_error": "In our tests on 74 crystals, 83 quadrupole couplings of various elements lay typically 10% from the measured ones, and within 25% four times in five, though small ones can be far off."}, "notes": ["Spin–orbit coupling is left out, which can move the gradients at and beside Sn, Bi and Sb. In our tests it moved some heavy elements' by next to nothing, and Bi's in Bi₂Se₃ by over half."], "caution": "Some of these results are doubtful; see the notes after them.", "structure": {"cell": {"a": 4.402, "c": 60.374}, "sites": [["Sn", "3a", 0, 0, 0], ["Sn", "6c", 0, 0, 0.2779], ["Bi", "6c", 0, 0, 0.1807], ["Sb", "6c", 0, 0, 0.0896], ["Sb", "6c", 0, 0, 0.3632], ["Sb", "6c", 0, 0, 0.4479]], "relaxed_in": "r²SCAN+rVV10", "starting_structure": "a calculated one, made by putting other elements into a structure from the Materials Project or the Crystallography Open Database and relaxing it with the learned potential PET-OMat"}, "values": {"sites": null}, "ground_state": {"method": "r²SCAN+rVV10", "program": "dft", "energy_above_hull_meV_per_atom": 22, "magnetic_order": "none"}, "notes_on_the_results": {"notes": ["The gradients are for atoms at rest. Vzz is the tensor's principal value of largest size, in 10²¹ V/m², and η its asymmetry. C_Q is the size of eQVzz/h, for ²⁰⁹Bi, which has spin 9/2 and Q = −422 mb (arXiv:2503.19488). A site's number counts its element's sites in the structure's order. None is given as a value, since a gradient at Bi didn't settle.", "The gradient at Bi didn't settle, since its Vzz of about +0.87 changes by 0.64 on a coarser mesh of k-points.", "Vzz at other sites: Sn1 +1.26, Sn2 −2.15, Sb1 −6.89, Sb2 −0.87, Sb3 −6.79. Vzz at Sn1 is unsure, since it changes much with the k-points.", "At another element's site that isn't called unsure, a coarser mesh of k-points may change the gradient by up to a quarter, or by 0.04 × 10²¹ V/m² where it is small."]}, "run_times": {"this_property": ["r²SCAN+rVV10 single point with electric field gradients, 2 runs (11 atoms, 800 eV cutoff): 17 s (242 k-points) and 36 s (675 k-points) on 16 vCPUs (AMD EPYC)."]}}